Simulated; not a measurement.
{"formula": "VN", "space_group": "Fm-3m", "property": "a structure, formation energy and energy above competing phases from up to four learned potentials", "method": {"name": "a look by learned potentials, starting from the crystal as relaxed in r²SCAN", "program": "UPET 0.3.1; MACE 0.3.16; ASE 3.30", "run_in": "the learned potential PET-OMATPES", "as_run": ["Learned potentials relaxed the crystal again, with its symmetry kept, so the structure and all values here come from their relaxations and not from DFT's. They give no moments and no gap. This is PET-OMATPES's structure."], "in_general": "Up to four learned potentials, and not DFT, relax the crystal, its elements and its likeliest competing phases: PET-MAD 1.6 and PET-OMATPES, which learned r²SCAN, and PET-OMat and MACE-MPA-0, which learned PBE. The first that suits it gives the values. None has dispersion or tells magnetic orders apart. For nine in ten dense, nonmagnetic crystals, volume was within 1% of r²SCAN's, and energy above competing phases within 25 meV per atom. ASE relaxes each structure, and our own scripts compare their energies. A gas is taken as a solid, with a fixed correction to r²SCAN's gas in the potentials that learned that functional."}, "notes": ["potential | learned from | space group | volume (Å³ per atom) | formation energy (eV per atom) | height above the lowest mixture (meV per atom) | height above the formula's lowest other listed structure (meV per atom)", "Fixed settings of the potentials' relaxations of a crystal and its competing phases, unless a run says otherwise: BFGS moves the atoms and the cell together, in steps of up to 0.15 Å, until the forces are under 0.003 eV/Å or ten energies in a row lie within 0.04 meV per atom. It stops after 300 steps, or fewer in a cell of over 20 atoms, and has then settled only if its energy moved by under 2 meV per atom in the last fifth of those steps."], "caution": "Some of these results are doubtful; see the notes after them.", "structure": {"cell": {"a": 4.148}, "sites": [["V", "4a", 0, 0, 0], ["N", "4b", 0.5, 0.5, 0.5]], "relaxed_in": "r²SCAN", "starting_structure": "a measured one from the Crystallography Open Database"}, "values": {"volume_in_a_learned_potential_at_its_own_relaxed_structure_in_Å³_per_atom": 8.68, "formation_energy_in_a_learned_potential_at_its_own_relaxed_structures_in_eV_per_atom": -1.137, "energy_above_competing_phases_in_a_learned_potential_at_its_own_relaxed_structures_in_meV_per_atom": 186}, "notes_on_the_results": {"notes": ["Learned potentials relaxed the crystal again, with its symmetry kept, so the structure and all values here come from their relaxations and not from DFT's. They give no moments and no gap. This is PET-OMATPES's structure.", "Relaxed VN: space group Fm-3m, 2 atoms in the primitive cell, 8.68 Å³ per atom, 6.21 g/cm³", "{\"group\": \"Fm-3m\", \"cell\": {\"a\": 4.11}, \"sites\": [[\"V\", \"4a\", 0, 0, 0], [\"N\", \"4b\", 0.5, 0.5, 0.5]]}", "Neighbours: V has 6 N at 2.06 Å and 12 V at 2.91 Å [VN₆ octahedron]. N has 6 V at 2.06 Å.", "PET-OMATPES | r²SCAN | Fm-3m | 8.68 | −1.137 | −13 | 186", "PET-OMat | PBE | Fm-3m | 8.78 | −0.980 | −4 | 194", "MACE-MPA-0 | PBE | Fm-3m | 8.43 | −0.984 | −70 | −49", "Each potential's energies are on its own scale. It relaxed the elements too, and the listed phases that were likeliest to compete: 4 compounds of other formulas and one other structure of this formula. In PET-OMATPES the energy above these competing phases is 186 meV per atom, which is the height above the lowest other listed structure.", "PET-MAD is left out, since it learned from calculations without spin. Given the above, the following numbers count as no result, and can be far off. PET-MAD gave a volume of 8.65 Å³ per atom, a formation energy of −1.147 eV per atom, a height of 16 meV per atom above the lowest mixture and a height of 216 meV per atom above the formula's lowest other listed structure.", "In each potential, the lowest mixture is 69% V₅N₆ (structure by analogy, space group P6_3/mcm) and 31% V₃N₂ (structure by analogy, space group R-3c), by atoms. In each potential, the formula's lowest other listed structure is VN (from the Materials Project, space group P-6m2).", "The two that learned PBE differ by over 40 meV per atom in a height, although their atoms are arranged alike, so at least one of them is far off here.", "Relaxing the crystal took 2 steps in PET-OMATPES (from PET-OMat's result), 3 steps in PET-OMat and 4 steps in MACE-MPA-0."]}, "run_times": {"this_calculation": ["The learned potentials MACE-MPA-0, PET-MAD, PET-OMat and PET-OMATPES, relaxation in each, 9 runs: from 14 s (2 atoms) to 28 s (22 atoms) on 4 vCPUs, summing to 3.0 min."]}}